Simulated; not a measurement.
{"guest": "Ni", "face": "Al₃Sc(111)", "about": "Ni in place of Sc, from the face inwards. That bears on whether it gathers at the face of a growing film of Al3Sc, or is buried in it. The face was cut from the crystal with a = 4.09 Å, with Al and Sc outermost.", "method": "Plane-wave PAW DFT in VASP 6.6.1, with its usual datasets at 450 eV. rev-vdW-DF2 made the structures, from the proposals of the learned potential PET-MAD. RPBE, BEEF-vdW and r²SCAN+rVV10 are single points on those, with all lengths scaled to each one's own lattice. The face is an ideal one, in a small cell with no other defect, and energies are electronic unless they say otherwise. The slab is Al54Sc18, 12.0 Å thick with its lowest 24 atoms held, in a cell of 0.87 nm² by 25.3 Å. Its k-mesh is 2×2 shifted for structures and 4×4 shifted for energies, which are extrapolated from a Gaussian smearing of 0.2 eV, and have a dipole correction. The slab's runs have no spin, and each state was tested for a magnet from one start in rev-vdW-DF2. Against rev-vdW-DF2's, lengths are +1.1% in RPBE, +0.1% in BEEF-vdW, -0.3% in r²SCAN+rVV10. The guest is counted from ferromagnetic solid Ni, and the atom that it replaces from solid Sc, which needn't be in equilibrium with this compound.", "search": "One Sc atom was replaced in each of 3 of its planes. At each site, PET-MAD relaxed 32 starts up to 1.5 Å off the site, and DFT the lowest one or two that stayed within 2.4 Å of it and left the other atoms on theirs. Any structure in which whole planes of the film had slid was set aside, even if lower, since these values are for the unfaulted film. The guest may be lower between the atoms, on top of the face, or where a neighbour has filled the site, none of which is sought here, and nor is any barrier.", "known_errors": ["Our check against measurements, mostly quoted ones, had only lone atoms in pure metals, with no halogen and only two on a lattice site. It added the interstitials' zero-point energies. For the deepest H's energy against the enthalpy of solution in the bulk, in 14 cases (H), rev-vdW-DF2 was off by a mean 0.11 eV (24% of their mean size), and by 21% in the changes between them, which met our mark. The first figure is 42% in RPBE, 52% in BEEF-vdW and 23% in r²SCAN+rVV10. For the face's state against the deepest, beside the enthalpy of segregation, in 15 cases (C, S, Si and H), rev-vdW-DF2 was off by a mean 0.29 eV (23% of their mean size), and by 56% in the changes between them, which missed our mark. The first figure is 25% in RPBE, 25% in BEEF-vdW and 30% in r²SCAN+rVV10. Those on a lattice site were off by 0.70 eV (50%) and 0.75 eV (79%), against measurements that we had marked beforehand as weak.", "In random samples, the differences between a case's states and tops moved by a mean 0.01 eV (1% of their mean size) and at most 0.10 eV, in 174 cases, with two more k-points each way in rev-vdW-DF2. Lone atoms' formation energies then moved by a mean 0.01 eV (1% of their mean size) and at most 0.14 eV, in 171 cases. The Bader charges' grid wasn't tested.", "Our DFT code, a second code with its own datasets, differed on the energies between states and tops by a mean 0.02 eV (1% of their mean size) and at most 0.14 eV, in 122 cases, and in r²SCAN+rVV10 by a mean 0.02 eV (1% of their mean size) and at most 0.15 eV, in 122 cases. It didn't repeat the formation energies.", "On lattice sites, a larger slab moved those differences in rev-vdW-DF2 by a mean 0.11 eV (13% of their mean size) and at most 0.53 eV, in 18 cases, and the formation energies by a mean 0.09 eV (5% of their mean size) and at most 0.59 eV, in 20 cases.", "Between the atoms, a larger slab moved those differences in rev-vdW-DF2 by a mean 0.08 eV (4% of their mean size) and at most 0.37 eV, in 9 cases, and the formation energies by a mean 0.05 eV (4% of their mean size) and at most 0.20 eV, in 9 cases.", "With three times the starts, on the same potential, 1 of 119 states and 1 of 15 tops were new or over 0.05 eV lower."], "sites": [{"site_under_the_outermost_atoms_Å": 0.2, "the_guest_lies": "in the site", "formation_energy_eV": {"rev-vdW-DF2": 1.4, "RPBE": 1.32, "BEEF-vdW": 1.33, "r²SCAN+rVV10": 1.6, "range": "0.28 eV, 20% of their mean size", "signs": "agree"}, "energy_over_that_at_4.9_Å_eV": {"rev-vdW-DF2": -0.53, "RPBE": -0.42, "BEEF-vdW": -0.53, "r²SCAN+rVV10": -0.6, "range": "0.18 eV, 35% of their mean size", "signs": "agree"}, "in_rev-vdW-DF2": {"move_off_the_site_Å": 0.71, "height_over_the_clean_face's_outermost_atoms_Å": -0.67, "nearest_neighbours_Å": {"Al": [2.4, 2.41, 2.48, 2.48, 2.77, 2.88, 2.89]}, "bader_charge_e": -1.73, "largest_move_of_a_film_atom_Å": 0.18, "it_and_its_neighbours_Å": "Ni 0.00 0.00 -0.67; Al 1.40 0.50 -2.55; Al -1.14 -0.97 -2.55; Al 2.22 -0.93 -0.06; Al -0.32 -2.39 -0.10; Al -1.10 1.89 -2.36; Al 2.10 1.90 -0.15; Al -2.70 -0.90 -0.16"}}, {"site_under_the_outermost_atoms_Å": 2.6, "the_guest_lies": "in the site", "formation_energy_eV": {"rev-vdW-DF2": 1.52, "RPBE": 1.34, "BEEF-vdW": 1.41, "r²SCAN+rVV10": 1.74, "range": "0.40 eV, 27% of their mean size", "signs": "agree"}, "energy_over_that_at_4.9_Å_eV": {"rev-vdW-DF2": -0.41, "RPBE": -0.41, "BEEF-vdW": -0.45, "r²SCAN+rVV10": -0.46, "range": "0.05 eV, 12% of their mean size", "signs": "agree"}, "in_rev-vdW-DF2": {"move_off_the_site_Å": 0.58, "height_over_the_clean_face's_outermost_atoms_Å": -2.94, "nearest_neighbours_Å": {"Al": [2.48, 2.48, 2.49, 2.5, 2.81, 2.85, 2.85, 2.91]}, "bader_charge_e": -1.5, "largest_move_of_a_film_atom_Å": 0.27, "it_and_its_neighbours_Å": "Ni 0.00 0.00 -2.94; Al -1.07 1.02 -4.92; Al 1.42 -0.41 -4.92; Al -0.24 2.45 -2.55; Al 2.24 1.02 -2.55; Al -1.04 -1.80 -4.83; Al -2.66 0.95 -2.55; Al 2.16 -1.82 -2.55; Al 0.55 0.96 -0.24"}}, {"site_under_the_outermost_atoms_Å": 4.9, "the_guest_lies": "in the site", "formation_energy_eV": {"rev-vdW-DF2": 1.93, "RPBE": 1.74, "BEEF-vdW": 1.86, "r²SCAN+rVV10": 2.2, "range": "0.46 eV, 24% of their mean size", "signs": "agree"}, "in_rev-vdW-DF2": {"move_off_the_site_Å": 0.79, "height_over_the_clean_face's_outermost_atoms_Å": -4.44, "nearest_neighbours_Å": {"Al": [2.42, 2.43, 2.44, 2.45, 2.77, 2.85, 2.86, 2.9]}, "bader_charge_e": -1.75, "largest_move_of_a_film_atom_Å": 0.21, "it_and_its_neighbours_Å": "Ni 0.00 0.00 -4.44; Al 1.11 0.95 -2.51; Al -1.39 -0.49 -2.52; Al -2.21 0.93 -4.93; Al 0.29 2.38 -4.94; Al 1.07 -1.86 -2.69; Al 2.68 0.85 -4.94; Al -2.09 -1.89 -4.93; Al -0.48 0.84 -7.18"}}], "run_times": ["rev-vdW-DF2 single points on a crystal at several volumes in VASP, 3 runs (1 to 4 atoms): 356 to 442 s each on 16 vCPUs (AMD EPYC).", "RPBE single points on a crystal at several volumes in VASP, 3 runs (1 to 4 atoms): 30 to 56 s each on 16 vCPUs (AMD EPYC).", "BEEF-vdW single points on a crystal at several volumes in VASP, 3 runs (1 to 4 atoms): 380 to 589 s each on 16 vCPUs (AMD EPYC).", "r²SCAN+rVV10 single points on a crystal at several volumes in VASP, 3 runs (1 to 4 atoms): 106 to 231 s each on 16 vCPUs (AMD EPYC).", "a search with the learned potential PET-MAD, 4 runs (72 atoms): 59 to 88 s each on 16 vCPUs (AMD EPYC).", "rev-vdW-DF2 relaxation of a slab in VASP, with the learned potential PET-MAD choosing the steps, 7 runs (72 atoms): 262 to 893 s each on 16 vCPUs (AMD EPYC, Intel Xeon).", "rev-vdW-DF2 single point on a slab in VASP, with Bader's charges by critic2, 5 runs (72 atoms): 507 to 800 s each on 16 vCPUs (AMD EPYC).", "RPBE, BEEF-vdW and r²SCAN+rVV10 single points on a slab in VASP, 4 runs (72 atoms): 2,204 to 3,854 s each on 16 vCPUs (AMD EPYC, Intel Xeon).", "rev-vdW-DF2 test for spin in VASP, 4 runs (72 atoms): 769 to 3,849 s each on 16 vCPUs (AMD EPYC, Intel Xeon)."]}